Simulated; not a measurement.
{"formula": "Pr3Co11B4", "space_group": "P6/mmm", "property": "electric field gradients and quadrupole couplings", "method": {"name": "r²SCAN", "program": "our DFT code", "known_error": "In our tests on 74 crystals, none a known magnet or with a U, 83 quadrupole couplings lay typically 10% from the measured ones, but small ones can be far off, and in four salts with nearly degenerate d orbitals Fe's Mössbauer splittings were mostly 1.6 to 3 times too large."}, "notes": ["The gradients are for atoms at rest. Vzz is the tensor's principal value of largest size. A coupling is the size of eQVzz/h, for the isotope's tabulated quadrupole moment Q (Stone, IAEA, INDC(NDS)-0833, 2021). A site's number counts its element's sites in the structure's order.", "The gradients are those of the magnetic state, whose order, uneven filling of the orbitals or slight distortion can give a site a gradient or an asymmetry that the structure's symmetry forbids. Where it makes a site's atoms differ, the largest is given. An NQR line leaves out the hyperfine field of that order, which would split it.", "In our tests on five metals of lanthanides with 4f in the core, each relaxed in both codes, our DFT code's and VASP's gradients at atoms other than the lanthanide and Pt differed by up to a quarter, and small ones and their asymmetries by more.", "Any hyperfine field from the 4f moments of Pr is left out.", "The remaining notes are on the crystal's structure and ground state.", "Pr is calculated as trivalent, with its 4f electrons held in the core, so their moment and levels are left out. Its PAW file is pslibrary's, regenerated with an added f projector that was set by agreement with VASP.", "r²SCAN puts the magnetic metals Cr, Fe and Co too low in energy beside many of their compounds, so one that has been made can seem unstable, most of all where that element is among its competing phases.", "r²SCAN can give a metal moments that are too large, or that the real one lacks, and can choose the wrong order."], "caution": "Some of these results are doubtful; see the notes after them.", "values": {"sites": {"Pr1": {"Vzz_1e21_V_per_m2": null}, "Pr2": {"Vzz_1e21_V_per_m2": null}, "Co1": {"Vzz_1e21_V_per_m2": -5.63, "asymmetry": 0.0, "isotope": "59Co", "quadrupole_coupling_size_MHz": 57.1, "highest_NQR_line_MHz": 12.2}, "Co2": {"Vzz_1e21_V_per_m2": -1.53, "asymmetry": 0.29, "isotope": "59Co", "quadrupole_coupling_size_MHz": 15.5, "highest_NQR_line_MHz": 3.3}, "Co3": {"Vzz_1e21_V_per_m2": null}, "B": {"Vzz_1e21_V_per_m2": -0.11, "asymmetry": 0.0, "Vzz_axis": "along c", "isotope": "11B", "quadrupole_coupling_size_MHz": 0.108, "highest_NQR_line_MHz": 0.054}}}, "structure": {"cell": {"a": 5.16, "c": 9.647}, "sites": [["Pr", "1a", 0, 0, 0], ["Pr", "2e", 0, 0, 0.3432], ["Co", "2c", "1/3", "2/3", 0], ["Co", "3g", 0.5, 0, 0.5], ["Co", "6i", 0.5, 0, 0.202], ["B", "4h", "1/3", "2/3", 0.3516]], "relaxed_in": "r²SCAN", "starting_structure": "a measured one from the Crystallography Open Database"}, "ground_state": {"method": "r²SCAN", "program": "our DFT code", "energy_above_hull_meV_per_atom": 90, "magnetic_order_without_4f_moments": "ferromagnetic"}, "notes_on_the_results": {"notes": ["In 10²¹ V/m², Vzz comes out as +14.1 (asymmetry 0.00) at Pr1 and +32.1 (asymmetry 0.00) at Pr2. That isn't given as a value, since the 4f electrons are frozen as a round shell, which leaves out their own gradient.", "In 10²¹ V/m², Vzz comes out as +0.37 (asymmetry 0.17) at Co3. That isn't given as a value, since it changes much with the k-points.", "By Löwdin's projections, B's p orbital along the axis of Vzz holds 0.95 electrons, and the two across it 0.92 each on average. These counts move charge from anions to cations, so they compare only between sites with like neighbours, and to about 0.03 electron. In our tests an imbalance of under 0.2 electron followed the gradient poorly.", "At Co1 and Co2, a coarser mesh of k-points may change the gradient by up to a quarter, or by 0.04 × 10²¹ V/m² where it is small."]}, "run_times": {"this_property": ["Our DFT code, r²SCAN single point with electric field gradients, 2 runs (18 atoms, spin-polarised): 38 s (500 k-points) and 62 s (1,029 k-points) on 16 vCPUs (AMD EPYC).", "Our DFT code, r²SCAN single point (18 atoms, 600 k-points, spin-polarised): 63 s on 16 vCPUs (AMD EPYC).", "Together these used 43 vCPU-minutes."]}}